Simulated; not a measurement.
{"formula": "Hf2ON2", "space_group": "I4/mmm", "property": "point defect", "of": {"defect": "Sm on Hf's site"}, "method": {"name": "HSE06 supercell at one k-point, with the atoms held where r²SCAN left them after a search in PBEsol, and corrected for its size, with the 4f electrons of Sm held in the core, as many as Sm³⁺ has", "program": "VASP 6.6.1, with our DFT code for the band gap and the permittivities, and pydefect 0.10.1 for the correction", "known_error": "This sort of defect wasn't checked systematically, but donors' levels deeper than 0.1 eV were 0.3 eV from measured ones on average, and anion vacancies' 0.5 eV; any level at which the 4f shell of Sm gains or loses an electron is missing, and so is any charge that needs one; it binds localised holes less deeply than our study in r²SCAN, by up to 2 eV in the widest gaps."}, "notes": ["Charges from +1 to −1 were calculated, in a supercell of 60 atoms whose images lie 10.9 Å apart. There, at one mean-value k-point, away from Γ, VASP relaxed six defect structures with PBEsol, and then, with r²SCAN, the best at each charge that the defect held. A relaxation stops, often at its first step in the second functional, once it is predicted to gain under 4 meV more in the first or 8 meV in the second, and that gain is counted. One that runs out of steps may have up to 50 meV left. The size correction (after Kumagai and Oba) uses a static permittivity of 6.4 to 15.0 by axis.", "VASP then ran HSE06 on four of the defect's structures and on the perfect cell, with the atoms held. Those are the states that were stable in r²SCAN or might become so, and the hybrid hasn't tested any other charge. The valence-band top is the perfect cell's highest level, moved by r²SCAN's step from its k-point to the true top, and the gap of 3.0 eV is HSE06's by our DFT code. These values leave out spin–orbit coupling, which hardly changes the ground state's gap.", "The 4f electrons of Sm are held in the core, so any band edge, level or trapping that they would bring is left out.", "Only the nearest neighbours are listed, so longer bonds may be left out.", "The remaining notes are on the crystal's structure and ground state.", "The gap in r²SCAN is typically 20 to 30% too narrow, by our tests."], "caution": "Some of these results are doubtful; see the notes after them.", "values": {"host_band_gap_eV": 3.02, "stable_charges": [0, -1], "further_charges_may_be_stable": true, "transition_levels": [{"charges": "0/-1", "above_valence_band_eV": 0.06, "below_conduction_band_eV": 2.96, "kind": "shallow acceptor"}]}, "structure": {"cell": {"a": 3.991, "c": 10.852}, "sites": [["Hf", "4e", 0, 0, 0.179], ["O", "2a", 0, 0, 0], ["N", "4d", 0, 0.5, 0.25]], "relaxed_in": "r²SCAN", "starting_structure": "a calculated one from the Open Quantum Materials Database"}, "ground_state": {"method": "r²SCAN", "program": "our DFT code", "energy_above_hull_meV_per_atom": 46, "magnetic_order": "none"}, "notes_on_the_results": {"notes": ["As the Fermi level rises through the gap, the defect's charge goes from 0 to −1. (0/−1) is shallow: no deeper state of its hole was found, and a hydrogen-like model with a calculated band mass of 0.6 free-electron masses binds it by roughly 0.064 eV. No positive state was found to be stable in the gap (but no starting structure put a second hole into the first one's distortion).", "Counting from the valence-band top, the study from r²SCAN's energies, in the same gap, has (0/−1) at 0.10 eV. That study's energy at a charge of 0 isn't plain r²SCAN's, whose self-interaction tends to spread a carrier. The trapped hole's energy is taken from its orbital, as calculated in the same structure without that carrier.", "At a charge of −1, it has 1 O at 2.12 Å and 4 N at 2.35 Å, where Hf had 1 O at 1.94 Å and 4 N at 2.14 Å.", "At a charge of 0, HSE06 leaves a force of 1.6 eV/Å, net of any in the perfect cell, on an atom of a localised state that misses being stable by 0.10 eV, so that state might gain up to some tenths of an eV by relaxing.", "These further numbers aren't settled. Another state at a charge of 0 isn't counted, since a carrier has a wide orbital, which in so small a cell gains too much by exchange with itself. If it is counted, then by HSE06's own states, at +1, 0 and −1, (0/−1) lies 0.19 eV above the valence-band top. The energy of so spread a hole depends on the cell. At its one k-point, the perfect crystal's highest filled level lies 0.22 eV below the valence-band top, and the hole gains up to 0.13 eV by exchange with itself.", "A shallow level's depth isn't the hybrid's own, since the model takes its mass and permittivity from the study in r²SCAN. HSE06 often makes so wide a gap too narrow, by a few tenths of an eV or, in the widest, by over 2 eV, so levels may lie further from one edge or both than is given, and one just inside the true gap may be missed.", "The remaining notes are on the crystal's structure and ground state.", "The crystal's relaxation began in space group C2/m with 5 atoms in the primitive cell, and ended within 0.03 Å of the higher symmetry of space group I4/mmm.", "The crystal lies 46 meV per atom above another structure of this formula, one from the Materials Project in space group P1."]}, "run_times": {"this_property": ["Our DFT code, r²SCAN single point, 2 runs (5 atoms): 4 s (128 k-points) and 6 s (512 k-points) on 4 vCPUs (AMD EPYC).", "Our DFT code, HSE06 single point with band energies (5 atoms, 128 k-points, bands at 5 k-points): 42 s on 16 vCPUs (AMD EPYC).", "Our DFT code, r²SCAN single point with band energies (5 atoms, 243 k-points, bands at 4 k-points): 5 s on 4 vCPUs (AMD EPYC).", "Our DFT code, r²SCAN DFPT Γ-point phonons, permittivity and Born charges with their ground state (5 atoms, 192 k-points, 768-point k-mesh for the field's response in a reduced basis, 2,160-point k-mesh for the sum of the electric susceptibility): 2.3 min on 16 vCPUs (AMD EPYC).", "pydefect, finite-size charge corrections, 11 runs: 2 to 4 s each on 4 vCPUs, summing to 25 s.", "Its runs, timed or not, include those on the perfect crystal, and the semilocal search for the defect's structures."]}}